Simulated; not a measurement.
{"formula": "Rb3Sc2TiTe6", "space_group": "C2/m", "property": "Bader charges", "method": {"name": "r²SCAN+rVV10, with Bader's analysis of the density", "program": "our DFT code", "known_error": "In our tests on over 100 crystals, our DFT code's and VASP's mean charges of an element differed by 0.01 e in the median, and by about 0.3 e at most, in perchlorates, where our DFT code's match a calculation with all the electrons."}, "notes": ["A Bader charge is not an oxidation state: in a salt it's usually smaller, and in an alloy it also counts how the atoms share the space.", "Our own script averages the atoms' charges, and gives any maximum of the density on a bond between two like atoms of a non-metal or metalloid to those atoms.", "The values leave out spin–orbit coupling.", "The remaining notes are on the crystal's structure and ground state.", "The ground state leaves out spin–orbit coupling, which may narrow its gap.", "Without a U, the gap in r²SCAN+rVV10 of a compound with moments on an open d shell can be several times too narrow.", "r²SCAN+rVV10 can choose the wrong magnetic order, or give one to a crystal that really has none."], "caution": "The crystal's structure or ground state is in some doubt; see the notes after the results.", "values": {"mean_charges_e": {"Rb": 0.76, "Sc": 1.71, "Ti": 1.49, "Te": -1.2}, "mean_basin_volumes_Å3": {"Rb": 29.0, "Sc": 12.0, "Ti": 12.5, "Te": 45.4}}, "structure": {"cell": {"a": 7.386, "b": 12.796, "c": 8.734, "beta": 106.36}, "sites": [["Rb", "2a", 0, 0, 0], ["Rb", "4g", 0, 0.3311, 0], ["Sc", "4h", 0, 0.1667, 0.5], ["Ti", "2d", 0, 0.5, 0.5], ["Te", "4i", 0.2365, 0, 0.6898], ["Te", "8j", 0.2267, 0.3367, 0.6893]], "relaxed_in": "r²SCAN+rVV10", "starting_structure": "a calculated one from the Alexandria database"}, "ground_state": {"method": "r²SCAN+rVV10", "program": "our DFT code", "energy_above_hull_meV_per_atom": 18, "magnetic_order": "antiferromagnetic"}, "notes_on_the_results": {"notes": ["The remaining notes are on the crystal's structure and ground state.", "In its magnetic order, a distortion strains the crystal by up to 0.2% and shifts atoms by up to 0.02 Å, which is averaged out in the structure that is given."]}, "run_times": {"this_property": ["Our DFT code, r²SCAN+rVV10 single point with Bader charges (24 atoms, 60 k-points, spin-polarised): 43 min on 16 vCPUs (Intel Xeon)."]}}